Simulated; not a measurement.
{"formula": "Rb2Co2PdS4", "space_group": "C2/m", "property": "refractive index and optical absorption", "method": {"name": "r²SCAN by independent particles, moved to HSE06's gap, without excitons, local fields, phonons or spin–orbit coupling", "program": "dft", "known_error": "We have no test on magnets, and in our tests on 54 other crystals with direct gaps over 1.2 eV, it missed the refractive index measured below the gap by 3% on average."}, "notes": ["HSE06 can open a false gap in a magnetic chalcogenide, pnictide or intermetallic compound of V, Cr, Fe, Co or Ni that is really a metal, or make a real gap far too wide: in one of our tests three times the measured one.", "The onsets share the error of HSE06's gap. In our tests on 44 magnetic insulators of 3d metals, HSE06 missed the measured gap, mostly an edge of absorption, by 0.7 eV on average, and was usually too wide.", "The remaining notes are on the crystal's structure and ground state.", "r²SCAN's large moments can open a gap in a chalcogenide or pnictide of Fe, Co or Ni that is really a metal, as FeSe is, though a real gap may also be over twice as wide.", "r²SCAN can choose the wrong magnetic order, or give one to a crystal that really has none."], "caution": "Some of these results are doubtful; see the notes after them.", "values": {"refractive_index_at_long_wavelengths": 2.48, "electronic_permittivity": 6.13, "refractive_index_at_589_nm": 2.89, "refractive_index_at_589_nm_by_polarisation": {"along b": 2.51, "nearly perpendicular to the ab plane": 2.96, "at 5° from a": 3.17}, "birefringence_at_long_wavelengths": 0.347, "birefringence_at_589_nm": 0.659, "abbe_number": null, "onset_of_direct_absorption_at_1_per_μm_eV": 2.27, "onset_above_band_gap_eV": 0.22, "onset_of_direct_absorption_at_10_per_μm_eV": 2.52, "direct_absorption_at_589_nm_per_μm": 0.061, "efficiency_of_an_ideal_solar_cell_0.5_μm_thick_by_direct_absorption_percent": 15.9}, "structure": {"cell": {"a": 6.11, "b": 13.912, "c": 5.702, "beta": 120.06}, "sites": [["Rb", "4g", 0, 0.3374, 0], ["Co", "2a", 0, 0, 0], ["Co", "2c", 0, 0, 0.5], ["Pd", "2d", 0, 0.5, 0.5], ["S", "8j", 0.153, 0.1067, 0.3313]], "relaxed_in": "r²SCAN", "starting_structure": "a calculated one from the Open Quantum Materials Database"}, "ground_state": {"method": "r²SCAN", "program": "dft", "energy_above_hull_meV_per_atom": 35, "magnetic_order": "antiferromagnetic", "kind_of_order_is_decided_in_this_method": false}, "notes_on_the_results": {"notes": ["Every transition is moved up by 1.18 eV, which makes the least direct gap 2.06 eV, as in HSE06. That is also its band gap, to within 0.02 eV.", "The transition across r²SCAN's least direct gap is forbidden or nearly so: its Kane energy 2|p|²/m is under 0.01 eV. The first transition at that point whose mean Kane energy is 1 eV or more lies 2.77 eV higher.", "Some polarisation reaches 1 per μm at 2.20 eV, and at 2.53 eV all of them do, a spread of 0.32 eV. The first polarisation lies at 5° from c and the last at 41° from a, 84° apart.", "Up to 9 eV, the mean ε₂, smoothed by 0.1 eV, has 6 peaks, of which the lowest in energy and the most prominent are 7.7 at 2.7 eV, 6.6 at 3.5 eV, 5.2 at 4.2 eV and 5.3 at 6.3 eV.", "Light of 589 nm lies above the direct gap, so the index there is the real part of a complex one, which we haven't tested and which can change fast with the wavelength. The mean index rises by 0.9337 from 656 to 486 nm, for an Abbe number of 2.0, which doesn't count, since the crystal absorbs at or near those wavelengths.", "Sunlight (AM1.5G) offers 13.5 mA/cm² above the band gap of 2.05 eV, of which a film 500 nm thick on a mirror, with no reflection at its front, absorbs 9.9. With only the radiative loss of a perfect absorber with that gap, a film's efficiency would be 15.9%. That is as uncertain as the absorption near the edge.", "The shift exceeds the gap that it corrects, so the strength of the absorption near the edge is uncertain. Where that absorption is strong, the index is uncertain too, even at long wavelengths. In a magnet one shift for all transitions is crude, and those within an ion's own shell, which colour many such crystals, are missing.", "The remaining notes are on the crystal's structure and ground state.", "The magnetic order is undecided, since the lowest states are too close to rank with confidence.", "The gap depends on the order: in r²SCAN and on the same k-points, another state, with a net moment of 2.0 μB per formula unit, has a gap that is 0.26 eV narrower."]}, "run_times": {"this_property": ["HSE06 single point with band energies (18 atoms, 24 k-points, bands at 7 k-points, spin-polarised): 2.2 min on 16 vCPUs (Intel Xeon).", "r²SCAN single point with independent-particle optics (18 atoms, 96 k-points, 202 bands, k·p interpolation between the k-points, spin-polarised): 6.1 min on 16 vCPUs (Intel Xeon).", "r²SCAN single point with independent-particle optics (18 atoms, 96 k-points, 1 k-point for the optics, 57 empty bands, spin-polarised): 1.9 min on 16 vCPUs (Intel Xeon).", "Together these used 2.7 vCPU-hours."]}}